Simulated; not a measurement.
{"formula": "Ag2Mg2TeO6", "space_group": "C2/m", "property": "band gap", "method": {"name": "HSE06, without phonons or spin–orbit coupling, but for the values that name the coupling", "program": "dft", "known_error": "In our tests on 80 compounds of Cu or Ag, HSE06 missed the measured gap by 0.35 eV on average, and was usually too narrow."}, "notes": ["The change that spin–orbit coupling makes to the gap is from HSE06 made self-consistent with it.", "Coordinates of k are in the reciprocal axes of the conventional cell."], "values": {"band_gap_eV": 2.62, "gap_type": "indirect", "valence_top_at": "zone-boundary point k = (0, 0, 0.5)", "conduction_bottom_at": "Γ", "least_direct_gap_eV": 2.82, "least_direct_gap_at": "Γ", "band_gap_with_spin_orbit_eV": 2.61, "least_direct_gap_with_spin_orbit_eV": 2.81}, "structure": {"cell": {"a": 5.293, "b": 9.196, "c": 6.321, "beta": 99.27}, "sites": [["Ag", "4g", 0, 0.1628, 0], ["Mg", "4h", 0, 0.3368, 0.5], ["Te", "2c", 0, 0, 0.5], ["O", "4i", 0.3354, 0, 0.6591], ["O", "8j", 0.1211, 0.1581, 0.3338]], "relaxed_in": "r²SCAN", "starting_structure": "a calculated one from the Alexandria database"}, "ground_state": {"method": "r²SCAN", "program": "dft", "energy_above_hull_meV_per_atom": 17, "band_gap_eV": 1.62, "band_gap_with_spin_orbit_eV": 1.61, "magnetic_order": "none"}, "run_times": {"this_property": ["HSE06 single point with band energies (11 atoms, 75 k-points, bands at 1 k-point): 21 s on 16 vCPUs (AMD EPYC).", "HSE06 single point (11 atoms, 30 k-points): 9 s on 16 vCPUs (AMD EPYC).", "HSE06+SOC single point (11 atoms, 30 k-points): 48 s on 16 vCPUs (AMD EPYC).", "Together these used 21 vCPU-minutes."]}}